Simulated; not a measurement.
{"formula": "LiFe(SeO4)Cl", "space_group": "P2_1/m", "property": "refractive index and optical absorption", "method": {"name": "r²SCAN+U by independent particles, moved to HSE06's gap, without excitons, local fields, phonons or spin–orbit coupling", "program": "dft", "known_error": "We have no test on magnets, and in our tests on 54 other crystals with direct gaps over 1.2 eV, it missed the refractive index measured below the gap by 3% on average."}, "notes": ["In a magnet one shift for all transitions is crude, and those within an ion's own shell, which colour many such crystals, are missing.", "The onsets share the error of HSE06's gap. In our tests on 44 magnetic insulators of 3d metals, HSE06 missed the measured gap, mostly an edge of absorption, by 0.7 eV on average, and was usually too wide.", "The remaining notes are on the crystal's structure and ground state.", "In our tests on oxides, the gap in r²SCAN with a U missed measured ones by 0.5 eV on average, and was about as often too wide as too narrow.", "r²SCAN+U can choose the wrong magnetic order, or give one to a crystal that really has none."], "values": {"refractive_index_at_long_wavelengths": 1.8, "electronic_permittivity": 3.23, "refractive_index_at_589_nm": 1.83, "refractive_index_at_589_nm_by_polarisation": {"along c": 1.8, "along b": 1.82, "along a": 1.87}, "birefringence_at_long_wavelengths": 0.068, "birefringence_at_589_nm": 0.074, "abbe_number": 31, "onset_of_direct_absorption_at_1_per_μm_eV": 3.6, "onset_above_band_gap_eV": 0.26, "onset_of_direct_absorption_at_10_per_μm_eV": 5.21, "direct_absorption_at_589_nm_per_μm": 0, "efficiency_of_an_ideal_solar_cell_0.5_μm_thick_by_direct_absorption_percent": 1.0}, "structure": {"cell": {"a": 4.991, "b": 6.813, "c": 6.73, "beta": 91.08}, "sites": [["Li", "2a", 0, 0, 0], ["Fe", "2e", 0.3576, 0.25, 0.2635], ["Se", "2e", 0.5027, 0.25, 0.7658], ["Cl", "2e", 0.8421, 0.25, 0.242], ["O", "2e", 0.2774, 0.25, 0.9459], ["O", "2e", 0.3262, 0.25, 0.5592], ["O", "4f", 0.3016, 0.5562, 0.2142]], "relaxed_in": "r²SCAN+U (U = 2.5 eV on Fe)", "starting_structure": "a calculated one from the Open Quantum Materials Database"}, "ground_state": {"method": "r²SCAN+U", "program": "dft", "energy_above_hull_meV_per_atom": 67, "magnetic_order": "antiferromagnetic"}, "notes_on_the_results": {"notes": ["Every transition is moved up by 0.64 eV, which makes the least direct gap 3.36 eV, as in HSE06. That is also its band gap, to within 0.02 eV.", "The transition across r²SCAN+U's least direct gap is weak: its Kane energy 2|p|²/m is 0.12 eV, as a mean over polarisations. That is summed over the 2 transitions within about 0.03 eV of the lowest. The first transition at that point whose mean Kane energy is 1 eV or more lies 2.09 eV higher.", "Some polarisation reaches 1 per μm at 3.47 eV, and at 4.94 eV all of them do, a spread of 1.47 eV. The first polarisation lies along b and the last at 24° from c, 85° apart. In between, the strongest absorption falls back to 1.6 per μm, at 4.36 eV.", "Up to 10 eV, the mean ε₂, smoothed by 0.1 eV, has peaks of 0.22 at 3.8 eV, 2.4 at 6.5 eV, 2.4 at 7.3 eV and 3.5 at 9.5 eV."]}, "run_times": {"this_property": ["HSE06 single point with band energies (32 atoms, 3×3×3 k-mesh, bands at 7 k-points, spin-polarised): 1.8 min on 32 vCPUs (Intel Xeon).", "r²SCAN+U single point with independent-particle optics (32 atoms, 90 k-points, 249 bands, k·p interpolation between the k-points, spin-polarised): 3.1 min on 16 vCPUs (Intel Xeon).", "r²SCAN+U single point with independent-particle optics (32 atoms, 90 k-points, 1 k-point for the optics, 71 empty bands, spin-polarised): 2.6 min on 16 vCPUs (Intel Xeon).", "Together these used 2.5 vCPU-hours."]}}